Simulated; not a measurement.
{"formula": "Zr", "space_group": "P6_3/mmc", "property": "the elastic constants, and the bulk, shear and Young's moduli", "method": {"name": "small strains, starting from the crystal as relaxed in BEEF-vdW", "program": "VASP 6.6.1", "run_in": "BEEF-vdW", "as_run": ["VASP strained the relaxed crystal, in BEEF-vdW."], "in_general": "The cell is strained slightly along each independent direction, its atoms are relaxed, and the elastic constants are read from the stresses, in the ground state's own method and magnetic order. The moduli are Hill's means for a dense polycrystal at 0 K. They say how a perfect crystal gives at first, and nothing of when it yields or breaks. Our DFT code, VASP or ABINIT gives the forces and stresses, and our own scripts fit the constants to them. Outside our DFT code they also relax the atoms, and they correct VASP's stress for its cutoff."}, "notes": ["VASP strained the relaxed crystal, in BEEF-vdW."], "values": {"bulk_modulus_in_GPa": 95, "shear_modulus_in_GPa": 37, "Young's_modulus_in_GPa": 98}, "structure": {"cell": {"a": 3.237, "c": 5.176}, "sites": [["Zr", "2c", "1/3", "2/3", 0.25]], "relaxed_in": "BEEF-vdW", "starting_structure": "a measured one from the Crystallography Open Database"}, "notes_on_the_results": {"notes": ["Elastic constants in GPa (atoms relaxed under strains of about 2%, x along a and y in the plane of a and b): C₁₁ = 150, C₁₂ = 62.5, C₁₃ = 65.6, C₃₃ = 167, C₄₄ = 27.7.", "A polycrystal, by Hill's mean: bulk modulus 94.9 GPa, shear modulus 37.1 GPa, Young's modulus 98.5 GPa, Poisson's ratio 0.33."]}, "run_times": {"this_calculation": ["The learned potential PET-OMat, finite-difference Hessian to precondition DFT's relaxation, 4 runs (2 atoms): 1 to 12 s each on 4 vCPUs (AMD EPYC), summing to 25 s.", "VASP, BEEF-vdW relaxation in a fixed cell for the elastic constants, 4 runs (2 atoms, 10,000 k-points): from 74 s (1 step) to 18 min (4 steps) on 16 vCPUs (AMD EPYC), summing to 32 min.", "Together these used 8.7 vCPU-hours."]}}